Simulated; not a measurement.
{"formula": "Sr2AlSiP", "space_group": "P2_1/m", "property": "effective masses", "method": {"name": "r²SCAN+rVV10 without spin–orbit coupling or phonons, as the bare bands' conductivity masses, averaged over each edge's carriers at 300 K", "program": "The DFT code and BoltzTraP2 26.3.1"}, "notes": ["A carrier's mass is the harmonic mean over directions.", "The distance to the next band is the least at one k-point, among the states within 0.1 eV of the edge.", "Coordinates of k are in the reciprocal axes of the conventional cell."], "caution": "Some of these results are doubtful; see the notes after them.", "structure": {"cell": {"a": 7.519, "b": 4.224, "c": 9.289, "beta": 107.19}, "sites": [["Sr", "2e", 0.1755, 0.25, 0.401], ["Sr", "2e", 0.2292, 0.25, 0.9617], ["Al", "2e", 0.507, 0.25, 0.7311], ["Si", "2e", 0.6772, 0.25, 0.3025], ["P", "2e", 0.8231, 0.25, 0.8237]], "relaxed_in": "r²SCAN+rVV10", "starting_structure": "a calculated one from the Alexandria database"}, "values": {"electron_mass_mₑ": 0.5, "electron_masses_by_direction_mₑ": {"along b": 0.34, "at 16° from [101]": 0.42, "at 3° from [10−1]": 1.5}, "electron_density_of_states_mass_mₑ": 1.7, "effective_density_of_conduction_states_at_300_K_per_cm3": 5.4e+19, "conduction_bottom_at": "near k = (0.32, 0.46, −0.23)", "distance_to_the_next_conduction_band_eV": 0.0, "hole_mass_mₑ": 0.32, "hole_masses_by_direction_mₑ": {"along b": 0.13, "at 8° from c": 0.85, "at 8° from the normal to the bc plane": 2.1}, "hole_density_of_states_mass_mₑ": 0.57, "effective_density_of_valence_states_at_300_K_per_cm3": 1.1e+19, "valence_top_at": "Γ", "distance_to_the_next_valence_band_eV": 0.38}, "ground_state": {"method": "r²SCAN+rVV10", "program": "dft", "energy_above_hull_meV_per_atom": 78, "magnetic_order": "none"}, "notes_on_the_results": {"notes": ["The gap of these bands, 0.42 eV, is well under HSE06's with spin–orbit coupling, 0.72, so a light band's mass is probably too light.", "The remaining notes are on the crystal's structure and ground state.", "In r²SCAN+rVV10, a gap as narrow as this crystal's is often half the real one, or less."], "on_the_method": {"known_error": "These bands' gap is far from HSE06's, which our tests don't cover, and a light band's mass can then be off by a factor of two or more."}}, "run_times": {"this_property": ["r²SCAN+rVV10 single point with band energies, 6 runs (10 atoms, 84 k-points): from 7 s (bands at 59 k-points) to 11 s (bands at 320 k-points) on 16 vCPUs (AMD EPYC), summing to 56 s.", "r²SCAN+rVV10 single point with band energies (10 atoms, 84 k-points, bands at 1 k-point): 12 s on 4 vCPUs (AMD EPYC).", "BoltzTraP2, band interpolation and Boltzmann transport (10 atoms, 4 bands, 641 irreducible k-points): 34 s on 4 vCPUs (AMD EPYC).", "Together these used 18 vCPU-minutes."]}}